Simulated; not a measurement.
{"title": "V dissolved in Zr", "series": ["Guests in Zr, on the host's site", "V in elemental metals, on the host's site"], "method": "Plane-wave PAW DFT in our DFT code, in a neutral periodic cell of the ideal crystal, of fixed size, at 0 K, with no zero-point energy or spin–orbit coupling. The learned potential PET-MAD-S 1.6 proposed starting structures, and gives none of the values. r²SCAN relaxed them with quicker settings: a 2×2×2 k-mesh, a smearing of 0.2 eV, coarser grids, larger cores for a host's late metals, and plane waves that fade out around 390 eV. r²SCAN's energies are single points at those structures, on a 5×5×4 mesh (interpolated from a coarser one) with that cutoff at 390 eV and a search for lower electronic and magnetic states, and are extrapolated from a smearing of 0.1 eV to none. PBEsol, RPBE and optB86b-vdW gave single points on the coarse mesh, with spin only where r²SCAN has moments and with those structures stretched to each one's own lattice, and take r²SCAN's correction for the mesh.", "definitions": "A solution energy is that of putting one guest atom in the crystal, and is positive where that costs energy. The guest comes from body-centred cubic V. A removed host atom joins the host. A relaxation volume is by how much the defect would swell the crystal at a fixed shape (which the bulk modulus also assumes), from the cell's pressure. The strain energy is roughly what that swelling would take off the solution energy, and hasn't been taken off. A route's highest saddle includes the making of any vacancy, and so is its activation energy in equilibrium, along its easiest direction. Routes and sites that aren't listed aren't compared, and may be lower.", "known_errors": "These solution energies haven't been checked against measurements. In metals, solutes' activation energies by vacancies were on average 6% off the measured ones, and their differences 74%. That misses our mark for the differences. In tests, a final mesh 1.6 times as dense moved 9 solution energies by 0.03 eV on average (0.9% of their size, and 0.06 eV at most). Cells of twice the size moved 15 solution energies by 0.05 eV on average (1.4% of their size, and 0.19 eV at most). VASP in our DFT code's place moved 9 solution energies by 0.01 eV on average (0.3% of their size, and 0.03 eV at most).", "host": {"name": "Zr", "structure": "hexagonal close-packed", "space_group": "P6_3/mmc (194)", "r²SCAN lattice constants, Å": [3.245, 3.245, 5.155], "r²SCAN bulk modulus, GPa": 95, "supercell": "96 sites, at least 12.98 Å from their images"}, "sites": {"on the Zr site": {"solution energy, eV": {"r²SCAN": 0.8, "PBEsol": 1.09, "RPBE": 0.91, "optB86b-vdW": 1.04}, "agreement": "r²SCAN, PBEsol, RPBE and optB86b-vdW put it from 0.80 to 1.09 eV, a spread of 36% of r²SCAN's value.", "in r²SCAN": {"guest's nearest atoms' distances, Å": {"Zr": [3.07, 3.09, 3.13, 3.14, 3.14, 3.16, 3.16, 3.18, 3.19, 3.21, 3.27, 3.28]}, "guest's moment, μB": 2.46, "relaxation volume, Å³": -7.6, "those distances in the perfect crystal, Å": {"Zr": [3.19, 3.19, 3.19, 3.19, 3.19, 3.19, 3.24, 3.24, 3.24, 3.24, 3.24, 3.24]}, "guest's distance from the site, Å": 0.07, "largest move of a host atom, Å": 0.07, "strain energy of the fixed cell, eV": 0.01, "atoms around the guest (x y z from it, Å)": "Zr 1.54 -0.87 -2.52; Zr 1.54 -0.87 2.54; Zr -1.64 -0.86 -2.52; Zr -0.06 1.87 -2.52; Zr -1.64 -0.86 2.54; Zr -0.06 1.87 2.54; Zr 1.54 -2.76 0.01; Zr 3.18 0.07 0.01; Zr -1.63 -2.74 0.01; Zr 1.57 2.80 0.01; Zr -3.27 0.09 0.01; Zr -1.69 2.81 0.01"}}}, "compared": {"each route's highest saddle over the guest on its lowest site, eV": {"by vacancies": {"r²SCAN": 2.88, "PBEsol": 2.82, "RPBE": 2.66, "optB86b-vdW": 2.8}}}, "run_times": ["r²SCAN relaxation of the perfect supercell, in our DFT code (96 atoms): 91 s on 16 vCPUs (AMD EPYC).", "r²SCAN single points at the full cutoff, on the fine mesh with a search for lower electronic states, and on the coarse mesh, in our DFT code (96 atoms): 557 s on 16 vCPUs (AMD EPYC).", "single points in PBEsol, RPBE, optB86b-vdW, in our DFT code (96 atoms): 147 s on 8 vCPUs (AMD EPYC).", "relaxations of a reference crystal or molecule in each functional, in our DFT code, 4 runs (1 to 2 atoms): 5 to 14 s each on 8 vCPUs (AMD EPYC).", "a search for single sites' forms with the learned potential PET-MAD-S 1.6, which only proposes structures (96 atoms): 57 s on 4 vCPUs (AMD EPYC).", "r²SCAN relaxations of one site, in our DFT code (96 atoms): 668 s on 8 vCPUs (AMD EPYC 9755).", "r²SCAN single points at the full cutoff, on the fine mesh with a search for lower electronic states, and on the coarse mesh, in our DFT code (96 atoms): 37 s on one H100.", "single points in PBEsol, RPBE, optB86b-vdW, in our DFT code (96 atoms): 29 s on one H100."]}